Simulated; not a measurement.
{"formula": "Hf2CrIr", "space_group": "Fm-3m", "property": "optical response and colour of a metal", "method": {"name": "r²SCAN", "program": "dft", "known_error": "In our tests on 21 metals, its reflectance near 633 nm missed the measured one by 4 percentage points in the median, but by 19 to 28 in copper, TiN and AuAl₂, and in an earlier test by 38 in VN."}, "notes": ["The spectrum is that of independent particles, without local fields or spin–orbit coupling. The free electrons' damping isn't calculated, but taken as 0.1 eV. The transitions between bands are smeared by 0.1 eV, and their lifetimes, which would smooth peaks and dips, are left out.", "A reflectance is a flat surface's at normal incidence, and the colour is that of its mirror reflection in daylight. They and ε are means over polarisations. The film is free-standing and has that mean ε, and the sunlight is AM1.5G. The sphere is far smaller than the wavelength, and a value for a range is a mean over photon energy.", "These are the figures of the magnetic order that is given, and can change much with that order. The plasma energy and colour can be far off if the moments are false.", "The lowest plasmon is taken as the first energy at which ε₁ rises through zero with an ε₂ under 2, or under 5 if that zero is sharp. The strongest peak of energy loss can lie far higher. Over 8 eV ε₁ often grazes zero, so the plasmon can be many eV wide, and another zero could have counted. Its energy hasn't been tested against measurement.", "The remaining notes are on the crystal's structure and ground state.", "r²SCAN puts the magnetic metals Cr, Fe and Co too low in energy beside many of their compounds, so one that has been made can seem unstable, most of all where that element is among its competing phases.", "r²SCAN can give a metal moments that are too large, or that the real one lacks, and can choose the wrong order."], "values": {"unscreened_plasma_energy_of_free_electrons_eV": 4.07, "lowest_plasmon_eV": 13.84, "interband_onset_eV": null, "reflectance_percent": {"450 nm": 50, "550 nm": 52, "633 nm": 51, "650 nm": 51}, "permittivity_at_633_nm": {"ε1": 8.0, "ε2": 22}, "interband_ε2": {"0.5 eV": 41, "0.75 eV": 33, "1 eV": 27, "1.25 eV": 24, "1.5 eV": 22, "2 eV": 22, "3 eV": 17, "5 eV": 9.5}, "colour_CIELAB": {"L*": 77, "a*": -1, "b*": 1, "C*": 2}, "sunlight_absorbed_by_an_opaque_piece_percent": 45, "daylight_through_a_10_nm_film_percent": 20, "absorption_of_a_small_sphere_in_water_um2_per_um3": {"400 to 700 nm": 11, "700 to 1350 nm": 5.2}, "mean_interband_ε2_from_800_to_2500_nm": 28}, "structure": {"cell": {"a": 6.461}, "sites": [["Hf", "8c", 0.25, 0.25, 0.25], ["Cr", "4a", 0, 0, 0], ["Ir", "4b", 0.5, 0.5, 0.5]], "relaxed_in": "r²SCAN", "starting_structure": "a calculated one from the Alexandria database"}, "ground_state": {"method": "r²SCAN", "program": "dft", "energy_above_hull_meV_per_atom": 132, "magnetic_order": "ferromagnetic"}, "notes_on_the_results": {"notes": ["The mean ε₁ first rises through zero at 1.00 eV, but with an ε₂ of 29 that is too damped to count as a plasmon. The lowest zero that is sharp, or has little loss, is the plasmon at 13.84 eV.", "Up to 8 eV, the mean ε₂ of the transitions between bands has a local peak of 13 at 6.3 eV. It is already over 1 at 0.3 eV, the lowest energy that is looked at, so no onset is given. A clear window, in which it stays under 1 just above the plasmon, is looked for only where the plasmon lies under 5 eV.", "Between 0.5 and 5 eV, a small sphere of it in water absorbs with its most prominent peak at 4.60 eV, where its cross-section for each volume is 50 μm² per μm³ and ε is −0.39 + 8.8i. The sphere's plasmon needs ε₁ near −3.5 and a small ε₂."]}, "run_times": {"this_property": ["r²SCAN single point with independent-particle optics (4 atoms, 15×15×15 k-mesh, 83 bands, k·p interpolation between the k-points, spin-polarised): 3.4 min on 4 vCPUs (Intel Xeon)."]}}